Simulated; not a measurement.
{"series": "Competing phases: rutile TiO₂ with 1 Ca for Ti in 8 formula units, made neutral, in the lowest arrangement found, stress-free", "what_changes": "what makes it neutral", "about": "These values are gathered from the members' own records, and the series may have further members that aren't given here. A pair of members is compared in the methods that have both. The methods disagree on it if two put it in opposite orders, each by more than any stated margin, and it's otherwise too close to tell if one is within that margin. Signs are counted likewise. A percentage is null where the mean size is within the margin. Agreement between methods doesn't show that they're right.", "quantities": [{"quantity": "the anatase phase's energy over the rutile one's, in meV per formula unit", "methods_and_checks": ["DFT in VASP at 0 K, in small ordered cells, from structures that the learned potential PET-MAD proposed. Each functional has its own relaxations, but for HSE06, which is on the r²SCAN+rVV10 structures. Of the checks against measurements that bear on such cells, r²SCAN+rVV10 passed none and missed 1, as the members' records say. A doped cell is one arrangement in one shape of cell, either of which can decide the sign of a change. Every method here puts undoped anatase, brookite and α-PbO₂-type TiO₂ below rutile, though all three are measured to lie above it."], "members": [{"member": "1 O vacancy", "note": "The rutile cell ends in another form in the LDA than in r²SCAN+rVV10 and PBEsol, so their values are for different structures, in which some distances differ by about 1.1 Å or more, even at one volume. The anatase cell ends in another form in PBEsol than in r²SCAN+rVV10 and the LDA, so their values are for different structures, in which some distances differ by about 1.5 Å or more, even at one volume. From some starts the learned potential relaxed the anatase cell into another structure, which it put about 65 meV per formula unit lower, so that cell is probably only metastable. The anatase cell may be better seen as another phase, since in r²SCAN+rVV10 2 of its Ti's octahedra have twisted into trigonal prisms. The anatase cell may be better seen as another phase, since in the LDA 1 of its Ti's octahedra has twisted into a trigonal prism. The anatase cell is partly rebuilt, since in r²SCAN+rVV10 and the LDA its framework has 6 bonds that the ideal phase lacks. The anatase cell is at the edge of what counts as that phase, since in r²SCAN+rVV10 and the LDA its bonds or its shape have changed by more than the search itself allowed. The functionals end in different forms of the anatase cell, whose framework's bonds number 49 in r²SCAN+rVV10, 45 in PBEsol and 49 in the LDA. HSE06's energy for the anatase cell isn't for the form that r²SCAN+rVV10 kept, but for another of that functional's relaxed forms, which HSE06 puts 86 meV per formula unit lower.", "r²SCAN+rVV10": -57.4, "PBEsol": -74.5, "LDA": -74.3, "HSE06": -100.5}, {"member": "2 F for O", "note": "The anatase cell ends in another form in the LDA than in r²SCAN+rVV10 and PBEsol, so their values are for different structures, in which some distances differ by about 2.3 Å or more, even at one volume.", "r²SCAN+rVV10": -29.2, "PBEsol": -79.1, "LDA": -42.3, "HSE06": -136.1}, {"member": "2 Ta for Ti", "note": "As the cell repeats, its added Ta and Ca atoms form an endless network of sites under 4.7 Å apart.", "r²SCAN+rVV10": -4.7, "PBEsol": -61.3, "LDA": -27.5, "HSE06": -99.6}, {"member": "2 interstitial H", "r²SCAN+rVV10": -1.4, "PBEsol": -43.7, "LDA": -18.8, "HSE06": -78.1}], "agreement": {"margin": 1.5, "all methods": {"on_each_member's_sign": {"agree": 3, "disagree": 0, "too_close_to_tell": 1}, "on_each_pair's_order": {"agree": 4, "disagree": 1, "too_close_to_tell": 1}}, "PBEsol against r²SCAN+rVV10": {"on_each_member's_sign": {"agree": 3, "disagree": 0, "too_close_to_tell": 1}, "on_each_pair's_order": {"agree": 5, "disagree": 1}, "mean_difference": -41.5, "mean_absolute_difference_as_percent_of_the_mean_size": 179.0, "mean_absolute_difference_in_changes_between_members_as_percent_of_their_mean_size": 65.5}, "LDA against r²SCAN+rVV10": {"on_each_member's_sign": {"agree": 3, "disagree": 0, "too_close_to_tell": 1}, "on_each_pair's_order": {"agree": 6, "disagree": 0}, "mean_difference": -17.6, "mean_absolute_difference_as_percent_of_the_mean_size": 75.7, "mean_absolute_difference_in_changes_between_members_as_percent_of_their_mean_size": 15.4}, "HSE06 against r²SCAN+rVV10": {"on_each_member's_sign": {"agree": 3, "disagree": 0, "too_close_to_tell": 1}, "on_each_pair's_order": {"agree": 4, "disagree": 1, "too_close_to_tell": 1}, "mean_difference": -80.4, "mean_absolute_difference_as_percent_of_the_mean_size": 346.9, "mean_absolute_difference_in_changes_between_members_as_percent_of_their_mean_size": 108.9}}}, {"quantity": "the α-PbO₂-type phase's energy over the rutile one's, in meV per formula unit", "methods_and_checks": ["DFT in VASP at 0 K, in small ordered cells, from structures that the learned potential PET-MAD proposed. Each functional has its own relaxations, but for HSE06, which is on the r²SCAN+rVV10 structures. Of the checks against measurements that bear on such cells, r²SCAN+rVV10 passed none and missed 1, as the members' records say. A doped cell is one arrangement in one shape of cell, either of which can decide the sign of a change. Every method here puts undoped anatase, brookite and α-PbO₂-type TiO₂ below rutile, though all three are measured to lie above it."], "members": [{"member": "1 O vacancy", "note": "The rutile cell ends in another form in the LDA than in r²SCAN+rVV10 and PBEsol, so their values are for different structures, in which some distances differ by about 1.1 Å or more, even at one volume. The α-PbO₂-type cell is partly rebuilt, since its framework has 5 bonds that the ideal phase lacks.", "r²SCAN+rVV10": -88.9, "PBEsol": -51.2, "LDA": -87.2, "HSE06": -31.2}, {"member": "2 F for O", "r²SCAN+rVV10": -33.0, "PBEsol": -23.8, "LDA": -26.9, "HSE06": -20.6}, {"member": "2 Ta for Ti", "note": "As the cell repeats, its added Ta and Ca atoms form an endless network of sites under 4.7 Å apart. The α-PbO₂-type cell is partly rebuilt, since its framework has 4 bonds that the ideal phase lacks. HSE06's energy for the α-PbO₂-type cell isn't for the form that r²SCAN+rVV10 kept, but for another of that functional's relaxed forms, which HSE06 puts 9 meV per formula unit lower.", "r²SCAN+rVV10": -65.3, "PBEsol": -50.0, "LDA": -85.6, "HSE06": -30.8}], "agreement": {"margin": 1.5, "all methods": {"on_each_member's_sign": {"agree": 3, "disagree": 0}, "on_each_pair's_order": {"agree": 2, "disagree": 0, "too_close_to_tell": 1}}, "PBEsol against r²SCAN+rVV10": {"on_each_member's_sign": {"agree": 3, "disagree": 0}, "on_each_pair's_order": {"agree": 2, "disagree": 0, "too_close_to_tell": 1}, "mean_difference": 20.7, "mean_absolute_difference_as_percent_of_the_mean_size": 33.2, "mean_absolute_difference_in_changes_between_members_as_percent_of_their_mean_size": 51.0}, "LDA against r²SCAN+rVV10": {"on_each_member's_sign": {"agree": 3, "disagree": 0}, "on_each_pair's_order": {"agree": 3, "disagree": 0}, "mean_difference": -4.17, "mean_absolute_difference_as_percent_of_the_mean_size": 15.0, "mean_absolute_difference_in_changes_between_members_as_percent_of_their_mean_size": 47.2}, "HSE06 against r²SCAN+rVV10": {"on_each_member's_sign": {"agree": 3, "disagree": 0}, "on_each_pair's_order": {"agree": 2, "disagree": 0, "too_close_to_tell": 1}, "mean_difference": 34.9, "mean_absolute_difference_as_percent_of_the_mean_size": 55.9, "mean_absolute_difference_in_changes_between_members_as_percent_of_their_mean_size": 81.0}}}]}